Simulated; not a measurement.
{"property": "XPS core-level shifts at a defect", "host": "monoclinic HfO₂", "formula": "HfO2", "space_group": "P2_1/c", "defect": "an interstitial W", "symbol": "W_i(0)", "charge": 0, "series": ["Core-level shifts of W in monoclinic HfO₂", "Core-level shifts of the host's atoms around an interstitial guest in monoclinic HfO₂"], "method": "Every value is calculated by DFT, and not measured, in the plane-wave PAW program VASP 6.6.1. The cell has 144 sites, on a lattice from r²SCAN in our DFT code, with one mean-value k-point, a cutoff of 410 eV and the PAW files Hf_sv_GW, O and W_sv. The start is the lowest state of this charge in an earlier search of many sites, shapes and spins, in r²SCAN and HSE06. Its relaxation is in the meta-GGA r²SCAN, as a closed shell. That state's bonds, charges and core levels are used to choose at most three atoms, within 5.5 Å of the defect. On that structure, r²SCAN, the screened hybrid HSE06 and the GGA PBEsol give each one's binding energy as the difference of two total energies (ΔSCF), without and with a whole core hole. Its electron leaves the cell, the valence electrons relax, and the atoms and the other core electrons are held. The hole has no spin, and there is no spin–orbit coupling. Such an energy holds a constant of the PAW file, so only its shift is given, from a reference in the same supercell. Our own code aligns each cell with the perfect one by its far atoms' core levels, and takes out the potential of a charged defect's images, as Kumagai and Oba's point charges (Phys. Rev. B 89, 195205) in the crystal's calculated static permittivity. Bader charges are from critic2, with the smooth valence density summed in the whole density's basins, so they can differ from all-electron ones. The warm-ups start from neutral atoms' density, which in a charged cell draws a harmless warning from VASP's mixer (BRMIX).", "definitions": "A positive shift is to a higher binding energy. It's that between two peaks of one sample, with one Fermi level, in the limit of few defects. A defect that moves the Fermi level also moves all the peaks together, which isn't counted. A charged defect's own potential is counted, with no screening by free carriers or by a nearby defect of the other sign. The initial-state part is from the Kohn–Sham core level in the ground state, and the screening part is the rest, which is negative where the electrons screen the hole better than at the reference. The final state is the one that an SCF with a closed shell reached, and there are no satellites, widths or intensities. Few atoms lie beside a dilute defect, so a shift doesn't show that its peak could be seen. A small v is a vacancy.", "lab_check": "This method missed its lab check, whose mark was a mean miss of 25%. On 36 shifts of a host's atom with one or two known bonds changed, r²SCAN's mean miss was 0.63 eV, or 56% of the measured shifts' mean size (59% in HSE06 and 52% in PBEsol). Of the 34 that were measured at 0.3 eV or more, it gave 33 the right sign and 1 almost no shift, but it gave the smaller shift of Si–H in silicon the wrong sign. All are lines of O, C, Si, Ge or As, so no metal's line was checked, and none was measured at a lone defect in a bulk crystal. They are of the same bond at a surface, at an interface or in a film, where its strain, screening and charge differ. Our shift was too large in 13 of the 14 where our defect was charged (mostly O–H), and too small in 15 of the 22 where it was neutral. On 6 shifts between two forms of a guest, mostly in heavily doped or implanted samples, r²SCAN's mean miss was 2.55 eV (89%), with every sign right. Most of that miss is from two shifts in SiO₂ between forms of opposite charge, which it made about 2.5 times too large.", "known_error": "In our tests in r²SCAN, a cell about twice as large moved 35 shifts at 16 charged defects by a mean 0.02 eV (1.5% of their mean size) and at most 0.08, and 12 shifts at 6 neutral ones by a mean 0.04 eV (6%) and at most 0.15, at a deep defect in silicon. A cutoff of 600 eV with harder PAW files for the light elements moved 20 shifts by a mean 0.01 eV (0.7%). Like atoms' core levels in the perfect cells differ by up to 0.04 eV, and mostly by under 0.01, so a shift of under 0.1 eV means little. Searching 47 defects again, with three times the random moves, found a state that was over 0.1 eV lower at 5 of their 154 stable charges (3%), all in oxides.", "notes": ["In the search for starts, another spin was too close to this closed shell to tell which is lower.", "In our tests on a few gas molecules, this PAW file for Hf, with its frozen core, made Hf 4f shifts from the HfO₂ molecule's line about 0.3 eV (19%) larger than all-electron ΔSCF's in PySCF."], "lines": [{"line": "W 4f", "atom": "W1", "which": "the defect's own W", "neighbours_in_r²SCAN": "6 O at 2.07 to 2.26 Å and 4 Hf at 2.60 to 2.83 Å", "Bader_charge_in_r²SCAN_e": 1.02, "against": "the line of W_Hf(+2) in the same crystal", "shift_eV": {"r²SCAN": -6.25, "HSE06": -6.95, "PBEsol": -5.56}, "agreement_between_methods": "The three methods agree on the sign. They span 1.39 eV, or 22% of their mean size.", "parts_in_r²SCAN_eV": {"initial_state": -5.8, "screening": -0.45}, "alignment_and_images_included_in_r²SCAN_eV": -0.21, "reference_sites_in_r²SCAN": [{"neighbours": "7 O at 1.87 to 2.19 Å", "Bader_charge_e": 3.05}]}, {"line": "O 1s", "atom": "O5", "which": "the O whose bonds the defect changes most, or one of several such, which is on or near a site of its own, 2.2 Å from the nearest part of the defect", "neighbours_in_r²SCAN": "3 Hf at 2.13 to 2.17 Å and 1 W at 2.17 Å", "Bader_charge_in_r²SCAN_e": -1.29, "against": "the line of O on the same kind of site in the perfect crystal", "shift_eV": {"r²SCAN": 0.49, "HSE06": 0.5, "PBEsol": 0.57}, "shift_from_the_mean_line_of_all_its_sites_eV": {"r²SCAN": 0.25, "HSE06": 0.24, "PBEsol": 0.33}, "agreement_between_methods": "The three methods agree on the sign. They span 0.08 eV, or 15% of their mean size.", "parts_in_r²SCAN_eV": {"initial_state": 0.69, "screening": -0.2}, "alignment_and_images_included_in_r²SCAN_eV": 0.14, "reference_sites_in_r²SCAN": [{"share": 0.5, "neighbours": "4 Hf at 2.14 to 2.25 Å", "Bader_charge_e": -1.35, "shift_from_the_mean_eV": 0.24}, {"is_this_atom's": true, "share": 0.5, "neighbours": "3 Hf at 2.04 to 2.14 Å", "Bader_charge_e": -1.29, "shift_from_the_mean_eV": -0.24}]}, {"line": "Hf 4f", "atom": "Hf9", "which": "the Hf whose bonds the defect changes most, or one of several such, which is on or near a site of its own, 2.6 Å from the nearest part of the defect", "neighbours_in_r²SCAN": "7 O at 2.11 to 2.25 Å and 1 W at 2.63 Å", "Bader_charge_in_r²SCAN_e": 2.35, "against": "the line of Hf in the perfect crystal", "no_value": {"r²SCAN": "With the core hole, the far atoms feel about half of the usual charge or less, by a rough test of ours. So unless a filled defect level is only polarised, the valence band may have given the defect much of an electron, leaving a hole spread over the cell, whose energy this cell can't give."}}], "structure_in_r²SCAN": {"shape": "One W lies between the sites, with 6 O at 2.07 to 2.26 Å and 4 Hf at 2.60 to 2.83 Å.", "largest_force_eV_per_Å": 0.03, "triplet_above_the_closed_shell_at_this_structure_and_k_point_eV": 1.06, "nearest_and_most_shifted_atoms": {"columns": "atom, x, y and z (Å from the defect's middle), Bader charge (e), and initial-state shift (eV; Hf 4f, O 1s and W 4f) from its own site in the perfect crystal, or for one of the defect's own atoms from its reference", "rows": ["W1 0.000 0.000 0.000 +1.02 -5.80", "O2 -0.690 -1.323 1.439 -1.27 +0.60", "O3 -1.165 1.693 0.526 -1.28 +0.65", "O4 1.758 1.059 -0.697 -1.34 +0.59", "O5 -0.069 -1.830 -1.172 -1.29 +0.69", "O6 1.058 0.903 1.766 -1.34 +0.53", "O7 -0.500 0.598 -2.124 -1.32 +0.58", "Hf8 1.330 -0.516 -2.176 +2.40 -0.64", "Hf9 -2.380 -0.101 1.104 +2.35 -0.87", "Hf10 0.797 -2.630 0.598 +2.45 -0.46", "Hf11 0.692 2.682 0.602 +2.52 -0.29", "Hf12 2.809 -0.125 0.965 +2.53 -0.33", "O13 2.499 -1.609 -0.516 -1.35 -0.21", "Hf14 -1.798 2.117 -1.510 +2.63 +0.17", "Hf15 0.212 -0.508 3.256 +2.65 +0.08", "O16 1.820 -1.622 2.270 -1.35 +0.09"]}, "references": {"W_Hf(+2)": "One W lies on a 7-fold site of Hf, with 7 O at 1.87 to 2.19 Å."}, "primitive_cell_Å": ["5.1136 0.0000 -0.0068", "0.0000 5.1816 0.0000", "-0.8647 0.0000 5.2237"], "supercell_matrix": [[-1, 2, -1], [1, 2, 1], [2, -1, -1]], "nearest_image_Å": 12.4}, "run_times": ["r²SCAN relaxation in VASP, with core levels and a triplet's single point, 2 runs (144 to 145 atoms): 654 to 991 s each on 16 vCPUs (AMD EPYC, Intel Xeon).", "r²SCAN relaxation of the perfect cell in VASP, with core levels and Bader charges (144 atoms): 341 s on 16 vCPUs (AMD EPYC).", "r²SCAN single point in VASP, and its Bader charges in critic2, 3 runs (144 to 145 atoms): 242 to 455 s each on 16 vCPUs (AMD EPYC, Intel Xeon).", "r²SCAN single points without a core hole and with each, in VASP, from a semilocal warm-up, 4 runs (144 to 145 atoms): 580 to 1,601 s each on 16 vCPUs (AMD EPYC, Intel Xeon).", "HSE06 single point without a core hole, in VASP, from a semilocal warm-up, 3 runs (144 to 145 atoms): 1,089 to 1,293 s each on 16 vCPUs (AMD EPYC, Intel Xeon).", "HSE06 single point with a core hole, in VASP, from a semilocal warm-up, 5 runs (144 to 145 atoms): 1,254 to 2,124 s each on 16 vCPUs (AMD EPYC, Intel Xeon).", "PBEsol single points without a core hole and with each, in VASP, from a semilocal warm-up, 3 runs (144 to 145 atoms): 336 to 685 s each on 16 vCPUs (AMD EPYC, Intel Xeon).", "PBEsol single point without a core hole, in VASP, from a semilocal warm-up (144 atoms): 222 s on 16 vCPUs (AMD EPYC)."]}